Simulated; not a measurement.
{"formula": "Y2Ru2Sn", "space_group": "C2/c", "property": "relaxed structure and formation energy", "method": {"name": "r²SCAN", "program": "dft", "known_error": "On alloys and other crystals with few anions or none in our tests, it missed measured formation enthalpies by 0.05 eV per atom and volumes by 1.5% on average. Its competing phases and elements may have used any of our builds. Put on one zero, their energies agreed within 0.13 meV per atom in nine of ten, but about one magnetic run in fifty ended in another state."}, "notes": ["A learned potential took the relaxation's first steps, and DFT finished it. No distortion of lower symmetry was looked for, except any that an order of spins or orbitals brings, so the crystal may be unstable against one.", "The values with spin–orbit coupling rest on a further run, with no atom moved. All the others leave it out.", "The hull is built from a list of measured and predicted phases of these elements, in the same method. Most of those were relaxed by a learned potential and then loosely by DFT, which in a few left the potential's cell as it was.", "In our tests the cohesive energies of 22 transition metals missed by 0.4 eV per atom on average, and a compound carries its elements' errors in proportion.", "The states at the Fermi level are averaged over about 0.1 eV.", "The formation energy is relative to hcp Y (ferromagnetic in r²SCAN, unlike the real metal; the moments lower that metal by about 40 meV per Y atom), hcp Ru and grey Sn.", "Our list of phases has no other structure of this formula, so none was compared.", "r²SCAN puts grey tin, the reference for Sn, about 0.1 eV per atom too far below white tin, the metal (against the real difference in Mehl et al., arXiv:2010.07168). So a metal's formation energy can be about 0.1 eV too high for each Sn atom, as our fit to measured intermetallics also finds, with a wide scatter. That changes its energy above the hull only where elemental Sn is a competing phase."], "values": {"formation_energy_eV_per_atom": -0.529, "energy_above_hull_meV_per_atom": 20, "cohesive_energy_eV_per_atom": 5.35, "band_gap_eV": 0.0, "states_at_fermi_level_per_eV_per_atom": 0.28, "unenhanced_sommerfeld_coefficient_mJ_per_K2_per_mol_of_atoms": 0.65, "density_g_per_cm3": 7.68, "volume_Å3_per_atom": 21.57, "magnetic_order": "none", "formation_energy_with_spin_orbit_eV_per_atom": -0.529, "band_gap_with_spin_orbit_eV": 0.0, "states_at_fermi_level_with_spin_orbit_per_eV_per_atom": 0.28, "dimensions_of_bonding": 3, "is_polar": false, "nearest_neighbours_Å": {"Ru–Ru": 2.39, "Ru–Sn": 2.72, "Y–Ru": 2.97}, "neighbours": {"Y": "6 Ru at 2.97 to 3.24 Å, 4 Sn at 3.25 to 3.44 Å and 5 Y at 3.60 to 3.74 Å", "Ru": "1 Ru at 2.39 Å, 2 Sn at 2.72 and 2.75 Å and 6 Y at 2.97 to 3.24 Å", "Sn": "4 Ru (2 at 2.72 and 2 at 2.75 Å) and 8 Y at 3.25 to 3.44 Å"}, "lowest_mixture_of_other_formulas": [{"formula": "YRu2", "space_group": "P6_3/mmc", "share_of_atoms": 0.5, "formation_energy_eV_per_atom": -0.314, "structure_is_from": "the Materials Project"}, {"formula": "Y5Sn4", "space_group": "Pnma", "share_of_atoms": 0.3, "formation_energy_eV_per_atom": -0.891, "structure_is_from": "the Materials Project"}, {"formula": "YRuSn", "space_group": "P4/nmm", "share_of_atoms": 0.2, "formation_energy_eV_per_atom": -0.623, "structure_is_from": "Alexandria"}], "energy_above_that_mixture_meV_per_atom": 20}, "structure": {"cell": {"a": 10.053, "b": 5.524, "c": 8.068, "beta": 105.68}, "sites": [["Y", "8f", 0.145, 0.157, 0.1458], ["Ru", "8f", 0.1451, 0.3424, 0.5103], ["Sn", "4e", 0, 0.6378, 0.25]], "relaxed_in": "r²SCAN", "before_relaxation": {"source": "a calculated one from the Alexandria database", "space_group": "C2/c", "cell": {"a": 10.134, "b": 5.545, "c": 8.082, "beta": 105.81}, "sites": [["Y", "8f", 0.1451, 0.1559, 0.1462], ["Ru", "8f", 0.1443, 0.3435, 0.5106], ["Sn", "4e", 0, 0.64, 0.25]]}}, "notes_on_the_results": {"notes": ["No lower state came from starting with parallel spins.", "It has no gap, as the valence and conduction bands overlap, by at least 0.60 eV.", "With spin–orbit coupling it has no gap, as the valence and conduction bands overlap by at least 0.58 eV. Without it there is none, as they overlap by at least 0.60 eV. The two overlaps come from different k-points, so a change in them needn't all be the coupling's."]}, "run_times": {"relaxation_and_ground_state": ["The learned potential PET-MAD, first guess at the structure, which DFT may not use (10 atoms): 12 s on 4 vCPUs (AMD EPYC).", "r²SCAN single point, 2 runs (10 atoms): 7 s (192 k-points, light settings) and 17 s (48 k-points, spin-polarised) on 4 vCPUs (AMD EPYC).", "r²SCAN single point, 3 runs (10 atoms): from 10 s to 11 s (both of those: 192 k-points, spin-polarised, light settings) on 16 vCPUs (AMD EPYC), summing to 32 s.", "r²SCAN relaxation (10 atoms, 192 k-points, 6 steps): 15 s on 16 vCPUs (AMD EPYC).", "r²SCAN single point with band energies, 2 runs (10 atoms, 200 k-points): 8 s (bands at 32 k-points) and 15 s (bands at 297 k-points) on 16 vCPUs (AMD EPYC).", "r²SCAN single point with band energies (10 atoms, 200 k-points, bands at 11 k-points): 9 s on 4 vCPUs (AMD EPYC).", "r²SCAN single point with density of states (10 atoms, 98 k-points, 784-point k-mesh for the density of states): 14 s on 16 vCPUs (AMD EPYC).", "r²SCAN+SOC single point with density of states (10 atoms, 98 k-points, 784-point k-mesh for the density of states): 37 s on 16 vCPUs (AMD EPYC).", "r²SCAN+SOC single point with band energies (10 atoms, 98 k-points, bands at 13 k-points): 15 s on 16 vCPUs (AMD EPYC).", "Together these used 39 vCPU-minutes."]}}